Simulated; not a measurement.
{"formula": "Gd8Rh5C12", "space_group": "C2/m", "property": "magnetic ground state among collinear orders", "method": {"name": "r²SCAN", "program": "dft", "known_error": "On compounds whose moments are Gd's in our tests, it told rightly whether a magnet has a net moment or is an antiferromagnet in 74 of 88, and gave a net moment to 14 of the 68 antiferromagnets. Its competing phases and elements may have used any of our builds. Put on one zero, their energies agreed within 0.13 meV per atom in nine of ten, but about one magnetic run in fifty ended in another state."}, "notes": ["The moments are spins alone, and a site's is that within a sphere whose radius is about 0.4 of its atom's shortest bond.", "A label such as Gd1 counts that element's sites, in the structure's order.", "r²SCAN can choose the wrong magnetic order in a metal."], "caution": "Some of these results are doubtful; see the notes after them.", "structure": {"cell": {"a": 27.928, "b": 3.622, "c": 7.463, "beta": 93.11}, "sites": [["Gd", "4i", 0.2944, 0, 0.8792], ["Gd", "4i", 0.3012, 0, 0.3893], ["Gd", "4i", 0.4121, 0, 0.1702], ["Gd", "4i", 0.4532, 0, 0.7062], ["Rh", "2a", 0, 0, 0], ["Rh", "4i", 0.1084, 0, 0.4856], ["Rh", "4i", 0.1174, 0, 0.1275], ["C", "4i", 0.023, 0, 0.7568], ["C", "4i", 0.0483, 0, 0.6165], ["C", "4i", 0.1594, 0, 0.8861], ["C", "4i", 0.168, 0, 0.3498], ["C", "4i", 0.207, 0, 0.8716], ["C", "4i", 0.2158, 0, 0.3679]], "relaxed_in": "r²SCAN", "starting_structure": "a calculated one from the Materials Project"}, "values": {"magnetic_order": "antiferromagnetic", "kind_of_order_is_decided_in_this_method": false, "net_moment_μB_per_formula_unit": 0.0, "site_moments_μB": {"Gd1": [6.92, -6.92], "Gd2": [6.92, -6.92], "Gd3": [6.97, -6.97], "Gd4": [6.98, -6.98], "Rh1": [0.03, -0.03], "Rh2": [0.05, -0.05]}, "list_of_orders": [{"order": "the ground state's order (spins opposed in none of the Gd2–Gd3 pairs at 3.58 Å, none of the Gd2–Gd2 pairs at 3.62 Å, none of the Gd1–Gd1 pairs at 3.63 Å, all of the Gd3–Gd4 pairs at 3.71 Å, all of the Gd1–Gd2 pairs at 3.72 Å and all of the Gd3–Gd4 pairs at 3.82 Å)", "energy_meV_per_magnetic_atom": -6.4}, {"order": "spins opposed in none of the Gd2–Gd3 pairs at 3.58 Å, none of the Gd2–Gd2 pairs at 3.62 Å, half of the Gd1–Gd1 pairs at 3.63 Å, none of the Gd3–Gd4 pairs at 3.71 Å, all of the Gd1–Gd2 pairs at 3.72 Å and none of the Gd3–Gd4 pairs at 3.82 Å", "energy_meV_per_magnetic_atom": -5.8}, {"order": "spins opposed in none of the Gd2–Gd3 pairs at 3.58 Å, none of the Gd2–Gd2 pairs at 3.62 Å, none of the Gd1–Gd1 pairs at 3.63 Å, all of the Gd3–Gd4 pairs at 3.71 Å, all of the Gd1–Gd2 pairs at 3.72 Å and none of the Gd3–Gd4 pairs at 3.82 Å", "energy_meV_per_magnetic_atom": -4.9}, {"order": "spins opposed in all of the Gd2–Gd3 pairs at 3.58 Å, none of the Gd2–Gd2 pairs at 3.62 Å, half of the Gd1–Gd1 pairs at 3.63 Å, none of the Gd3–Gd4 pairs at 3.71 Å, none of the Gd1–Gd2 pairs at 3.72 Å and all of the Gd3–Gd4 pairs at 3.82 Å", "energy_meV_per_magnetic_atom": -1.9}, {"order": "parallel spins", "energy_meV_per_magnetic_atom": 0}]}, "ground_state": {"method": "r²SCAN", "program": "dft", "energy_above_hull_meV_per_atom": 0}, "notes_on_the_results": {"notes": ["By their coarse meshes of k-points, the list's energies can be several meV off.", "The magnetic order is undecided, since the lowest states are too close to rank with confidence. One of them has a net moment of 28.5 μB per formula unit, and the values are for another. Spins are parallel out to 3.67 Å, and opposed in all of the Gd3–Gd4 pairs at 3.71 Å and in all of the Gd1–Gd2 pairs at 3.72 Å.", "This is the lowest state found from 46 collinear starts. The list's distances and energies, per Gd, are from rougher runs with fewer k-points, on the structure relaxed from parallel spins. With the full k-points, and relaxed only where that promised a gain, this state lies 6.4 meV per Gd below parallel spins. Relaxing this order promised next to no gain, so its structure is the one to which the parallel start relaxed. The list leaves out further states, from −4.8 up."]}}